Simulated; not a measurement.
{"formula": "CdZn4Se5", "space_group": "I-4m2", "property": "a calculation that gave no result", "of": {"calculation": "a search for hops in a learned potential", "settings": {"ion": "Se", "by": "interstitial"}}, "method": {"name": "a search for hops in a learned potential, for the crystal as relaxed in r²SCAN", "program": "UPET 0.3.1, and the DFT code"}, "notes": ["The remaining notes are on the crystal's structure and ground state.", "The gap in r²SCAN is typically 20 to 30% too narrow, by our tests."], "caution": "The crystal's structure or ground state is in some doubt; see the notes after the results.", "structure": {"cell": {"a": 4.057, "c": 28.986}, "sites": [["Cd", "2a", 0, 0, 0], ["Zn", "4e", 0, 0, 0.2019], ["Zn", "4e", 0, 0, 0.3944], ["Se", "2c", 0, 0.5, 0.25], ["Se", "4f", 0, 0.5, 0.0578], ["Se", "4f", 0, 0.5, 0.6537]], "relaxed_in": "r²SCAN", "starting_structure": "a calculated one from the Materials Project"}, "ground_state": {"method": "r²SCAN", "program": "dft", "energy_above_hull_meV_per_atom": 9, "magnetic_order": "none"}, "notes_on_the_results": {"notes": ["No barrier is given for interstitial Se, since the learned potential PET-MAD lets the extra Se bond to another, as a neutral atom would and an ion wouldn't, so it may have missed the ion's own hops. So DFT had no sound path to calculate. The search ran in the learned potential PET-MAD, in a supercell of 90 atoms that repeats every 12.2 Å, with the crystal's lattice held. The interstitial and its saddles were then relaxed again in a cell of 180 atoms (16.9 Å), whose energies are given. The potential has no notion of charge. The interstitial can rest in several forms. Form A is a pair of Se atoms 2.42 Å apart that share one Se2 site. Form B, which is 0.53 eV higher, is a pair of Se atoms 2.35 Å apart that share one Se2 site. Form C, which is 0.70 eV higher, is a pair of Se atoms 2.40 Å apart that share one Se3 site. Form D, which is 0.74 eV higher, is a pair of Se atoms 2.39 Å apart that share one Se1 site. Energies are counted from the interstitial's lowest form. The interstitial's lowest hops are one from form A to form A, in which 3 atoms move together, by 1.63, 1.32 and 1.32 Å, with its saddle at 0.37 eV; one from form B to form B, of 1.15 Å along a, at 0.64 eV; one from form A to form B, in which 2 atoms move together, by 1.87 and 0.88 Å, at 0.66 eV; one from form B to form B, of 1.56 Å along a, at 0.68 eV; one from form B to form C, in which 3 atoms move together, by 1.87, 1.49 and 1.16 Å, at 0.79 eV. Of 40 candidate hops, 19 were followed to a saddle, and 10 of those proved to be several hops in a row. The search dropped 10 of the 40 beforehand, for lying over about 5 eV halfway or for sliding to another resting place. As the potential relaxes them, without DFT, the hops that it followed to a saddle cross the crystal along a, or along a like direction in a separate row at 0.37 eV. That figure doesn't count as a value. Every barrier, place, length and energy here, but the perfect crystal's, comes from structures that the learned potential relaxed and DFT didn't. In the supercell the potential has 0.34 eV for the saddle that limits its own easiest path, and on the same structures, with no atom moved, a second potential, PET-OMat, has 0.27 eV.", "The remaining notes are on the crystal's structure and ground state.", "Learned potentials relaxed some other structures of this formula and put them higher, and DFT didn't calculate them, so one may still be lower."]}, "run_times": {"this_calculation": ["The learned potential PET-MAD, relaxations and nudged elastic bands for an interstitial's hops, then single points of the smaller cell in PET-OMat (91 atoms, at least 19 paths, minima and saddles relaxed again with 181 atoms): 38 min on 16 vCPUs (AMD EPYC)."]}}